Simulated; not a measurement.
{"formula": "RuPd12Pt3", "space_group": "P4/mmm", "property": "relaxed structure and formation energy", "method": {"name": "r²SCAN", "program": "dft", "known_error": "On alloys and other crystals with few anions or none in our tests, it missed measured formation enthalpies by 0.05 eV per atom and volumes by 1.5% on average. Its competing phases and elements may have used any of our builds. Put on one zero, their energies agreed within 0.13 meV per atom in nine of ten, but about one magnetic run in fifty ended in another state."}, "notes": ["A learned potential took the relaxation's first steps, and DFT finished it. No distortion of lower symmetry was looked for, except any that an order of spins or orbitals brings, so the crystal may be unstable against one.", "The values with spin–orbit coupling rest on a further run, with no atom moved and the spins started along c. All the others leave it out.", "The hull is built from a list of measured and predicted phases of these elements, in the same method. Most of those were relaxed by a learned potential and then loosely by DFT, which in a few left the potential's cell as it was.", "In our tests the cohesive energies of 22 transition metals missed by 0.4 eV per atom on average, and a compound carries its elements' errors in proportion.", "The states at the Fermi level are averaged over about 0.1 eV.", "A label such as Pd1 counts that element's sites, in the structure's order.", "The formation energy is relative to hcp Ru, fcc Pd (ferromagnetic in r²SCAN, unlike the real metal; the moments lower that metal by about 10 meV per Pd atom) and fcc Pt.", "Our list of phases has no other structure of this formula, so none was compared.", "The magnetic orders were compared without spin–orbit coupling, which is strong on Ru, and can change which is lowest.", "r²SCAN can give a metal moments that are too large, or that the real one lacks, and can choose the wrong order."], "values": {"formation_energy_eV_per_atom": 0.02, "energy_above_hull_meV_per_atom": 40, "cohesive_energy_eV_per_atom": 4.51, "band_gap_eV": 0.0, "states_at_fermi_level_per_eV_per_atom": 1.31, "unenhanced_sommerfeld_coefficient_mJ_per_K2_per_mol_of_atoms": 3.1, "density_g_per_cm3": 13.58, "volume_Å3_per_atom": 15.0, "magnetic_order": "ferromagnetic", "kind_of_order_is_decided_in_this_method": true, "net_moment_μB_per_formula_unit": 7.59, "formation_energy_with_spin_orbit_eV_per_atom": 0.015, "band_gap_with_spin_orbit_eV": 0.0, "states_at_fermi_level_with_spin_orbit_per_eV_per_atom": 1.33, "dimensions_of_bonding": 3, "is_polar": false, "nearest_neighbours_Å": {"Pd–Pd": 2.74, "Ru–Pd": 2.74, "Pd–Pt": 2.76}, "neighbours": {"Ru": "12 Pd (8 at 2.74 and 4 at 2.77 Å) [cuboctahedron]", "Pd1": "8 Pd at 2.74 Å and 4 Ru at 2.77 Å [cuboctahedron]", "Pd2, Pd3 and Pd5": "8 Pd at 2.77 to 2.79 Å and 4 Pt at 2.76 to 2.77 Å [cuboctahedron]", "Pd4": "2 Ru at 2.74 Å, 8 Pd (2 at 2.74, 4 at 2.77 and 2 at 2.78 Å) and 2 Pt at 2.81 Å [cuboctahedron]", "Pt1 and Pt2": "12 Pd at 2.76 to 2.81 Å [cuboctahedron]"}, "shortest_distances_of_other_pairs_Å": {"Pt–Pt": 3.89, "Ru–Ru": 3.92, "Ru–Pt": 3.92}, "lowest_mixture_of_other_formulas": [{"formula": "Pd3Pt", "space_group": "Cmmm", "share_of_atoms": 0.562, "formation_energy_eV_per_atom": -0.026, "structure_is_by_analogy": true}, {"formula": "Pd7Pt", "space_group": "Fm-3m", "share_of_atoms": 0.375, "formation_energy_eV_per_atom": -0.015, "structure_is_from": "Alexandria"}, {"formula": "Ru", "share_of_atoms": 0.062}], "energy_above_that_mixture_meV_per_atom": 40}, "structure": {"cell": {"a": 3.919, "c": 15.627}, "sites": [["Ru", "1a", 0, 0, 0], ["Pd", "1c", 0.5, 0.5, 0], ["Pd", "1d", 0.5, 0.5, 0.5], ["Pd", "2h", 0.5, 0.5, 0.2484], ["Pd", "4i", 0, 0.5, 0.1224], ["Pd", "4i", 0, 0.5, 0.3751], ["Pt", "1b", 0, 0, 0.5], ["Pt", "2g", 0, 0, 0.2508]], "relaxed_in": "r²SCAN", "before_relaxation": {"source": "a calculated one from the Alexandria database", "space_group": "P4/mmm", "cell": {"a": 3.943, "c": 15.803}, "sites": [["Ru", "1a", 0, 0, 0], ["Pd", "1c", 0.5, 0.5, 0], ["Pd", "1d", 0.5, 0.5, 0.5], ["Pd", "2h", 0.5, 0.5, 0.248], ["Pd", "4i", 0, 0.5, 0.1213], ["Pd", "4i", 0, 0.5, 0.3745], ["Pt", "1b", 0, 0, 0.5], ["Pt", "2g", 0, 0, 0.2487]]}}, "run_times": {"relaxation_and_ground_state": ["The learned potential PET-MAD, first guess at the structure, which DFT may not use (16 atoms): 7 s on 4 vCPUs (AMD EPYC).", "r²SCAN single point (16 atoms, 32 k-points, spin-polarised): 7.6 min on 4 vCPUs (Intel Xeon).", "r²SCAN relaxation, 5 runs (spin-polarised): from 58 s (16 atoms, 864 k-points, 4 steps) to 12 min (64 atoms, 288 k-points, 5 steps) on 16 vCPUs (Intel Xeon), summing to 19 min.", "r²SCAN single point, 4 runs (16 atoms, light settings): from 20 s (196 k-points) to 38 s (200 k-points, spin-polarised) on 4 vCPUs (Intel Xeon), summing to 2.1 min.", "r²SCAN single point, 12 runs (spin-polarised): from 15 s (16 atoms, 256 k-points, light settings) to 12 min (64 atoms, 288 k-points) on 16 vCPUs (Intel Xeon), summing to 30 min.", "r²SCAN single point with band energies (16 atoms, 1,152 k-points, bands at 111 k-points, spin-polarised): 70 s on 16 vCPUs (Intel Xeon).", "r²SCAN single point with density of states (16 atoms, 98 k-points, 784-point k-mesh for the density of states, spin-polarised): 26 s on 16 vCPUs (AMD EPYC).", "r²SCAN+SOC single point with density of states (16 atoms, 98 k-points, 784-point k-mesh for the density of states): 2.5 min on 16 vCPUs (Intel Xeon).", "Together these used 15 vCPU-hours."]}}